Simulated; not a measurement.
{"material": "amorphous Si₀.₅Zr₀.₅O₁.₇₁N₀.₁₉ on 4H-SiC", "family": "amorphous insulators on GaN and silicon carbide", "design": {"channel": "4H-SiC", "host": "Zr", "guest": "Si", "share": 0.5, "nitrogen": 0.1}, "what": "one cell of amorphous Si₀.₅Zr₀.₅O₁.₇₁N₀.₁₉", "formula": "Zr19N8O64Si19", "method": "Quenched from the melt with the learned potential PET-MAD, which also gave the vibrations, and relaxed with its cell in r²SCAN (our DFT code). The gap with vibrations is from one snapshot, so its difference from the gap at rest is noisy. A gap is at Γ. It passes over one filled level for every 20 anions, and up to as many empty ones that are spread over fewer than ten atoms. The optical permittivity is from r²SCAN in VASP.", "check_against_measurements": {"summary": "Barriers for holes were compared with 18 photoemission values from three groups, mostly of simple oxides on GaN. A change of insulator within one group's values was 0.63 eV off, against 1.03 eV for predicting no change, but among the metal oxides alone it was hardly better than predicting no change. Barriers for electrons failed the same check (1.6 eV off, no better than no change), and oxynitrides, the interface's own dipole and the other properties are unchecked.", "properties": {"barrier for holes": {"bar": "missed, with an error in a change of 0.63 eV, where 0.5 was allowed and predicting no change gives 1.03", "least_change_taken_as_resolved": "0.65 eV"}}, "failed": {"barrier for electrons": "an error in a change of 1.63 eV, against a bar of 0.50 and 1.60 for predicting no change"}}, "known_limit": "Against 12 measured cases on GaN and SiC, ten of this method's conduction edges were within about 0.8 eV, as often high as low. MgO's was about 3 eV too low, and that of an oxide of Al and Ti 1.5 eV too high. So a change in the barrier for electrons between insulators was no better than predicting none.", "caveats": ["By our own rule, a cell is partly crystallised if its cations' strongest Bragg peak is over half a perfect crystal's. Glassy ones have 0.15 to 0.4 of it, and some lie between.", "The hybrid's gaps of these glasses can miss those of real films by about 2 eV either way. Silica's is 9.9 eV against a measured 8.9 (Afanas'ev and Stesmans, 2000), and MgO's barriers on GaN are 2.3 eV for holes and 0.1 for electrons, against a measured 1.2 and 2.8 (Supardan and colleagues, 2019)."], "quench_ps": 13.8, "partly_crystallised": false, "density_g_cm3": 3.842, "optical_permittivity_zz": 3.422, "gap_ev": {"r2scan": 4.342, "hse06": 5.341, "dielectric_dependent_pbe0": 6.501, "dielectric_dependent_pbe0_with_vibrations": 6.423}, "cations": {"Si": {"anions_around": 4.053, "median_bond_angstrom": 1.655}, "Zr": {"anions_around": 6.158, "median_bond_angstrom": 2.134}}, "largest_force_left_ev_angstrom": 0.05, "structure_from_learned_potential": {"lattice_angstrom": [[11.396, 0.0, 0.0], [0.0, 11.396, 0.0], [0.0, 0.0, 11.396]], "sites_fractional": [["O", 0.2007, 0.0516, 0.9256], ["Zr", 0.563, 0.0814, 0.1705], ["O", 0.4885, 0.783, 0.7084], ["N", 0.8964, 0.5926, 0.514], ["O", 0.6871, 0.6298, 0.9705], ["Zr", 0.3919, 0.0553, 0.9266], ["Zr", 0.445, 0.3981, 0.2649], ["Zr", 0.9205, 0.3879, 0.9624], ["Zr", 0.315, 0.2249, 0.447], ["O", 0.2423, 0.3554, 0.5448], ["Si", 0.3902, 0.8617, 0.7719], ["O", 0.7407, 0.791, 0.7644], ["N", 0.9899, 0.194, 0.9823], ["O", 0.6438, 0.2616, 0.9814], ["O", 0.3996, 0.8607, 0.9177], ["O", 0.3666, 0.6958, 0.5028], ["Si", 0.673, 0.1255, 0.9298], ["O", 0.9682, 0.9632, 0.9375], ["O", 0.3326, 0.5401, 0.2714], ["O", 0.0231, 0.1881, 0.3054], ["Si", 0.6244, 0.8247, 0.2975], ["Si", 0.564, 0.5653, 0.9944], ["Si", 0.8487, 0.7165, 0.2415], ["O", 0.7159, 0.7162, 0.2888], ["O", 0.2507, 0.0596, 0.3495], ["O", 0.1987, 0.7783, 0.0043], ["O", 0.8192, 0.8313, 0.5353], ["Si", 0.2112, 0.6296, 0.2764], ["N", 0.3046, 0.3859, 0.7829], ["O", 0.1605, 0.6228, 0.41], ["O", 0.462, 0.3286, 0.4235], ["Si", 0.9229, 0.7399, 0.4892], ["O", 0.7406, 0.4101, 0.5831], ["O", 0.7205, 0.1655, 0.605], ["O", 0.2592, 0.803, 0.7453], ["Zr", 0.4435, 0.6777, 0.3584], ["N", 0.7753, 0.0613, 0.0552], ["Si", 0.7877, 0.5466, 0.6039], ["N", 0.6762, 0.9539, 0.2439], ["O", 0.0392, 0.9833, 0.4155], ["Si", 0.9558, 0.0673, 0.3334], ["O", 0.0355, 0.4355, 0.3336], ["O", 0.5367, 0.5204, 0.3666], ["O", 0.8416, 0.8125, 0.1311], ["Zr", 0.6377, 0.7852, 0.6238], ["Zr", 0.2136, 0.733, 0.5788], ["Si", 0.0845, 0.0981, 0.6717], ["Si", 0.6634, 0.3428, 0.0982], ["N", 0.1076, 0.6104, 0.175], ["O", 0.0765, 0.453, 0.8712], ["O", 0.8792, 0.5797, 0.2182], ["Zr", 0.4816, 0.3257, 0.8334], ["O", 0.6405, 0.9641, 0.601], ["Si", 0.0043, 0.5122, 0.2164], ["Zr", 0.5536, 0.4378, 0.5408], ["O", 0.1693, 0.111, 0.5515], ["O", 0.978, 0.3602, 0.5877], ["O", 0.5701, 0.4581, 0.1044], ["O", 0.4222, 0.1188, 0.5194], ["O", 0.9255, 0.5683, 0.9845], ["O", 0.4056, 0.2259, 0.9533], ["O", 0.9247, 0.9973, 0.2165], ["O", 0.1144, 0.1936, 0.7723], ["Zr", 0.845, 0.2794, 0.6666], ["Si", 0.1235, 0.1748, 0.9172], ["O", 0.5222, 0.3, 0.6565], ["N", 0.4106, 0.0085, 0.751], ["O", 0.5843, 0.1568, 0.8146], ["O", 0.2909, 0.7475, 0.2525], ["O", 0.8364, 0.0821, 0.4081], ["Zr", 0.1032, 0.6185, 0.9861], ["O", 0.825, 0.5662, 0.7397], ["Si", 0.2124, 0.4109, 0.8959], ["Zr", 0.3704, 0.794, 0.0844], ["O", 0.2077, 0.1297, 0.1439], ["O", 0.8317, 0.3418, 0.8227], ["Zr", 0.8101, 0.017, 0.5633], ["O", 0.0251, 0.4051, 0.1199], ["O", 0.0122, 0.7352, 0.8647], ["O", 0.7966, 0.3789, 0.0924], ["O", 0.7972, 0.1093, 0.8505], ["Zr", 0.0525, 0.4894, 0.5043], ["O", 0.51, 0.784, 0.2209], ["O", 0.2397, 0.8881, 0.4998], ["Si", 0.8024, 0.9536, 0.1567], ["O", 0.5717, 0.8035, 0.4297], ["Zr", 0.1228, 0.2728, 0.1941], ["O", 0.2697, 0.3193, 0.2831], ["O", 0.9458, 0.119, 0.6355], ["O", 0.4136, 0.5012, 0.6114], ["O", 0.0905, 0.9663, 0.7165], ["O", 0.6047, 0.2671, 0.2052], ["Zr", 0.1097, 0.8816, 0.8722], ["Si", 0.1738, 0.9986, 0.4557], ["Zr", 0.8258, 0.6786, 0.8696], ["Si", 0.3146, 0.0725, 0.2149], ["O", 0.9333, 0.7634, 0.3469], ["Si", 0.286, 0.4468, 0.6491], ["O", 0.5671, 0.044, 0.9954], ["O", 0.5363, 0.4813, 0.8829], ["O", 0.4221, 0.1582, 0.2614], ["O", 0.2514, 0.5174, 0.9817], ["O", 0.0416, 0.7646, 0.5611], ["O", 0.1833, 0.5495, 0.6346], ["Si", 0.8931, 0.0816, 0.9605], ["O", 0.6566, 0.606, 0.5796], ["N", 0.3935, 0.9809, 0.1297], ["Zr", 0.5372, 0.1045, 0.6477], ["O", 0.1924, 0.289, 0.9742], ["O", 0.4605, 0.6514, 0.036]]}, "structure_after_r2scan": {"lattice_angstrom": [[11.321, 0.142, 0.012], [0.142, 11.479, 0.007], [0.012, 0.007, 11.318]], "sites_fractional": [["O", 0.2024, 0.0512, 0.9276], ["Zr", 0.562, 0.0832, 0.1716], ["O", 0.4886, 0.7821, 0.7074], ["N", 0.8997, 0.592, 0.514], ["O", 0.6853, 0.6298, 0.9686], ["Zr", 0.3956, 0.0575, 0.9243], ["Zr", 0.444, 0.394, 0.2661], ["Zr", 0.9197, 0.3902, 0.9595], ["Zr", 0.3136, 0.2249, 0.448], ["O", 0.2389, 0.3589, 0.5448], ["Si", 0.3896, 0.8629, 0.7707], ["O", 0.7405, 0.7938, 0.7619], ["N", 0.9887, 0.1961, 0.9833], ["O", 0.6423, 0.2608, 0.981], ["O", 0.3989, 0.8636, 0.9173], ["O", 0.3685, 0.6911, 0.5], ["Si", 0.6735, 0.1236, 0.9321], ["O", 0.9704, 0.9653, 0.9406], ["O", 0.3333, 0.539, 0.2707], ["O", 0.0168, 0.1889, 0.3075], ["Si", 0.6222, 0.8269, 0.2982], ["Si", 0.5628, 0.5652, 0.9914], ["Si", 0.8497, 0.7177, 0.2415], ["O", 0.7172, 0.7192, 0.2919], ["O", 0.2523, 0.0605, 0.3515], ["O", 0.1993, 0.7756, 0.005], ["O", 0.8187, 0.8297, 0.5327], ["Si", 0.2112, 0.6288, 0.2762], ["N", 0.3058, 0.3822, 0.7827], ["O", 0.16, 0.621, 0.4108], ["O", 0.4598, 0.3276, 0.4266], ["Si", 0.9246, 0.7378, 0.4885], ["O", 0.7426, 0.4113, 0.5822], ["O", 0.7219, 0.1633, 0.6078], ["O", 0.2599, 0.8029, 0.7456], ["Zr", 0.4457, 0.6744, 0.3544], ["N", 0.7753, 0.0633, 0.0564], ["Si", 0.7889, 0.5467, 0.6025], ["N", 0.6743, 0.954, 0.2441], ["O", 0.0408, 0.9852, 0.417], ["Si", 0.9542, 0.0674, 0.3338], ["O", 0.0378, 0.4338, 0.3319], ["O", 0.5373, 0.5147, 0.3655], ["O", 0.8418, 0.8135, 0.1308], ["Zr", 0.637, 0.7858, 0.6194], ["Zr", 0.2152, 0.7321, 0.5782], ["Si", 0.0858, 0.098, 0.6732], ["Si", 0.6626, 0.3428, 0.0973], ["N", 0.1062, 0.6105, 0.1751], ["O", 0.0755, 0.4523, 0.8681], ["O", 0.8777, 0.5808, 0.2179], ["Zr", 0.4845, 0.3252, 0.835], ["O", 0.6419, 0.9643, 0.5985], ["Si", 0.0044, 0.5134, 0.216], ["Zr", 0.5549, 0.4358, 0.5401], ["O", 0.1716, 0.1112, 0.5529], ["O", 0.978, 0.3593, 0.5872], ["O", 0.5697, 0.459, 0.1012], ["O", 0.4249, 0.1188, 0.5173], ["O", 0.9255, 0.57, 0.9831], ["O", 0.406, 0.227, 0.955], ["O", 0.9255, 0.9965, 0.2165], ["O", 0.1141, 0.1931, 0.7736], ["Zr", 0.8447, 0.2781, 0.666], ["Si", 0.124, 0.1745, 0.9199], ["O", 0.5252, 0.2987, 0.6576], ["N", 0.4094, 0.0081, 0.7487], ["O", 0.5807, 0.151, 0.8177], ["O", 0.2902, 0.7451, 0.2518], ["O", 0.8327, 0.0802, 0.4081], ["Zr", 0.1029, 0.6178, 0.985], ["O", 0.8246, 0.5668, 0.7397], ["Si", 0.2116, 0.4078, 0.8955], ["Zr", 0.3698, 0.7966, 0.0837], ["O", 0.2028, 0.1325, 0.1469], ["O", 0.8282, 0.3432, 0.822], ["Zr", 0.8122, 0.0142, 0.5641], ["O", 0.0249, 0.4084, 0.1174], ["O", 0.0121, 0.738, 0.8648], ["O", 0.7965, 0.3765, 0.0919], ["O", 0.7982, 0.1107, 0.8508], ["Zr", 0.0572, 0.4847, 0.5062], ["O", 0.5105, 0.7839, 0.2193], ["O", 0.2426, 0.8873, 0.5014], ["Si", 0.8026, 0.9539, 0.1576], ["O", 0.5674, 0.8055, 0.4301], ["Zr", 0.1177, 0.2763, 0.199], ["O", 0.2665, 0.3204, 0.2865], ["O", 0.9475, 0.1188, 0.6334], ["O", 0.4138, 0.4997, 0.6125], ["O", 0.0932, 0.9671, 0.7179], ["O", 0.6017, 0.2697, 0.2049], ["Zr", 0.1117, 0.8807, 0.8738], ["Si", 0.1762, 0.999, 0.4572], ["Zr", 0.8245, 0.6814, 0.8682], ["Si", 0.3129, 0.0749, 0.2152], ["O", 0.9367, 0.7619, 0.3454], ["Si", 0.2866, 0.4469, 0.6503], ["O", 0.5689, 0.0416, 0.9974], ["O", 0.536, 0.4819, 0.8796], ["O", 0.4191, 0.161, 0.2617], ["O", 0.2508, 0.5139, 0.9802], ["O", 0.0423, 0.7655, 0.5614], ["O", 0.1831, 0.551, 0.6378], ["Si", 0.8946, 0.0843, 0.9621], ["O", 0.6569, 0.6073, 0.5764], ["N", 0.3949, 0.9833, 0.1311], ["Zr", 0.5385, 0.1038, 0.6475], ["O", 0.1909, 0.2883, 0.9751], ["O", 0.4576, 0.6523, 0.0335]]}, "run_times": ["r²SCAN and HSE06 on the channel's crystal in our DFT code (8 atoms): 8 s on 16 vCPUs (Intel Xeon).", "melt, quench and vibrations of the glass with PET-MAD, 6 runs (110 atoms): 989 to 2,189 s each on 4 vCPUs (AMD EPYC, Intel Xeon).", "r²SCAN relaxation of the glass in our DFT code, 6 runs (110 atoms): 156 to 483 s each on 16 vCPUs (AMD EPYC).", "levels of the glass in our DFT code, once with HSE06 and twice with dielectric-dependent PBE0, 6 runs (110 atoms): 229 to 581 s each on 16 vCPUs (AMD EPYC, Intel Xeon).", "melt and quench of the insulator on the channel with PET-MAD, 10 runs (284 atoms): 714 to 1,800 s each on 16 vCPUs (AMD EPYC, Intel Xeon).", "r²SCAN relaxation of the stack in our DFT code, 10 runs (380 atoms): 240 to 315 s each on 16 vCPUs (AMD EPYC)."]}